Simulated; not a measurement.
{"step": "the O vacancy + H₂ → 2 H on its cations", "site": "a vacancy of O", "place": "0.7 Å into the amorphous Al₂O₃ from interface 1, orthorhombic Hf₀.₅Zr₀.₅O₂(100) under amorphous Al₂O₃", "stack": "orthorhombic Hf₀.₅Zr₀.₅O₂(100) on amorphous Al₂O₃", "series": ["the reactions of one O vacancy (at O253, a vacancy of O) in a stack of orthorhombic Hf₀.₅Zr₀.₅O₂(100) on amorphous Al₂O₃, by the reagent", "the step the O vacancy + H₂ → 2 H on its cations, at the O vacancy of amorphous Al₂O₃ in a stack of orthorhombic Hf₀.₅Zr₀.₅O₂(100) on amorphous Al₂O₃, by its depth at interface 1, orthorhombic Hf₀.₅Zr₀.₅O₂(100) under amorphous Al₂O₃", "the O vacancy + H₂ → 2 H on its cations, at the vacancy that O253 leaves in a stack of orthorhombic HfO₂(100) on amorphous Al₂O₃, and in stacks of the same bonding, by the share of Zr among Hf and Zr"], "model": "The clean cell has 285 atoms and is 11.3 × 11.3 Å in the plane. It repeats 13 Å of orthorhombic Hf₀.₅Zr₀.₅O₂ and 11 Å of amorphous Al₂O₃, with no vacuum. The periodic stack has 13 Å of orthorhombic Hf₀.₅Zr₀.₅O₂(100), at its own lattice, and 11 Å of amorphous Al₂O₃, with two abrupt interfaces and no hydrogen. The crystal's longest axis is normal to the interfaces, so it is polarised along them, and not across them. The glass was melted and quenched between the crystal's faces, with springs to keep the crystal whole, on the learned potential NEP89, and then annealed on the learned potential PET-MAD, while a restraint kept the layers from polarising along the normal. This one was chosen from 8 that r²SCAN relaxed, by their energies, gaps, built-in fields and odd coordinations. It was made with Hf, of which Zr then replaced half, in an ordered pattern. r²SCAN aged it by keeping whichever of 322 local disturbances lowered it, and relaxed its atoms and its period. The disorder of so small a cell leaves a built-in field of about 0.3 V/nm in the orthorhombic Hf₀.₅Zr₀.₅O₂, in r²SCAN. It is one model of many possible local structures.", "method": "Plane-wave PAW DFT in our DFT code, with waves that fade out about a cutoff of 510 eV and end at 561, the one k-point (¼, ¼, ¼) and 0.01 eV of Gaussian smearing. A model of springs sketched routes for this step, with its possible partners and the sides from which they meet. PET-MAD and another learned potential followed those, and proposed 3 routes. The meta-GGA r²SCAN took a single point at each one's top, and relaxed the ends of the lowest 2, with all atoms free in a fixed lattice. It ran a climbing-image nudged elastic band of five inner images on 2 of them, and the one with about the lowest top is given, with a preference for the named bonds and for low ends. The values in the screened hybrid HSE06, the double range-separated hybrid HISS, r²SCAN+rVV10 and the GGA RPBE are single points on r²SCAN's structures. The periodic images of each stage's fitted dipole are removed by this study's own model of layered dielectrics. Every functional's start, top and end were solved with a search for lower electronic states. This is one step at one site of one model, and another mechanism can be lower. The energies have no vibrations, tunnelling or temperature.", "known_errors": "Against 10 measured activation energies of H₂'s reaction with dangling bonds and of the H's loss, with zero-point terms, HSE06 was 0.35 eV off on average (16% of their size). That missed our marks, but beat predicting no change between like cases. The others' mean misses were: HISS 0.36 eV (17%), r²SCAN 0.39 eV (18%). At the Si and Ge of a channel, its barriers counted from H₂ in the gas were on average 0.33 eV too low (21%), and its energies to free an H atom 0.48 eV too high (18%). Some of the measured barriers count from H₂ dissolved in the oxide, which could move that first error by 0.1 eV (6%) either way. Those are all in Si, SiGe, SiC or SiO₂, and no other material's, passivant's or step's energy was checked. In 162 cases drawn at random, a wider search from another seed found a top over 0.1 eV lower in r²SCAN for 11, by up to 1.05 eV (65% of its barrier). In 124 cases, VASP's r²SCAN barrier on the same structures differed by 0.01 eV on average (0.9%). A site alone was relaxed once from the clean stack's structure, with no search for lower forms. ", "notes": ["In r²SCAN an atom over 5 Å away moves by over 0.4 Å between the ends, so the energies may include a change in the stack itself.", "The hybrids' values are single points on r²SCAN's path.", "In HSE06, HISS, r²SCAN, r²SCAN+rVV10 and RPBE the start has two electrons in the stack's own bands, or on atoms further from the site. Its energy then may depend on this thin cell, so no barrier or reaction energy uses it.", "In HSE06, HISS, r²SCAN, r²SCAN+rVV10 and RPBE the top has an electron in the stack's own bands, or on atoms further from the site. Its energy then may depend on this thin cell, so no barrier or reaction energy uses it."], "conventions": "The reaction energy is the end's less the start's. Each is this route's own local minimum, with the reactants or the products side by side, and their lowest form can lie well under it. Atoms keep their numbers in the clean stack, but for added ones and the site's own H, which follow those, and z runs across the layers. Each near atom is given in one periodic image, so a bond may cross the cell's edge. An IAO charge is an atom's charge in our DFT code's intrinsic atomic orbitals.", "bonds_in_r²SCAN": {"broken": ["Hf48–O96", "Al153–O255", "H286–H287"], "formed": ["Zr42–H287", "Hf47–H286", "Hf47–H287"]}, "eV over the neutral site alone and H₂ in the gas": {"end": {"HSE06": -1.25, "HISS": -1.45, "r²SCAN": -1.32, "r²SCAN+rVV10": -1.39, "RPBE": -0.54}}, "paths": {"r²SCAN": {"note": "These energies are of the electronic state that the band followed. With the atoms unmoved, the search for lower states lowered the top by 0.25 eV. Only the start, top and end were searched.", "distance_along_it_angstrom": [0.0, 0.82, 1.63, 2.53, 3.28, 4.2, 4.93], "uncorrected_energy_eV": [0.0, 0.08, 0.01, 0.11, 0.51, -2.29, -2.63], "lengths_angstrom": {"Zr42–H287": [4.05, 4.18, 3.51, 2.94, 2.7, 2.06, 1.99], "Hf47–H286": [3.0, 2.45, 2.57, 2.43, 2.22, 1.97, 2.03], "Hf47–H287": [2.56, 3.12, 2.88, 2.53, 2.36, 2.03, 1.96], "Hf48–O96": [2.44, 2.44, 2.48, 2.63, 3.11, 3.2, 3.22], "Al153–O255": [2.2, 2.21, 2.24, 2.3, 2.32, 2.35, 2.6], "Al180–H286": [2.05, 2.01, 2.06, 2.11, 2.05, 1.75, 1.77], "Al200–H287": [2.71, 2.75, 2.5, 2.58, 2.48, 2.33, 2.23], "H286–H287": [0.75, 0.75, 0.75, 0.76, 0.8, 1.64, 1.92]}}}, "hydrogen's_vibrations_in_r²SCAN": {"moving_atoms_with_all_others_held": ["H286", "H287"], "harmonic_modes_per_cm": {"start": [404, 495, 671, 833, 872, 4144], "top": [379, 590, 704, 878, 987, 3175], "end": [902, 1128, 1246, 1285, 1479, 1560]}, "note": "The top's unstable mode needs atoms that are held here, so it isn't among these, and the top's zero-point term keeps a mode too many.", "zero_point_energy_to_add_eV": {"barrier": {"H": -0.044, "D": -0.031}, "reverse_barrier": {"H": -0.055, "D": -0.039}, "reaction_energy": {"H": 0.011, "D": 0.008}}}, "electrons_in_HSE06": {"gap of orthorhombic Hf₀.₅Zr₀.₅O₂, eV": 5.57, "start": {"iao_charges": {"H286": 0.12, "H287": -0.01, "Al200": 1.24, "Al180": 1.17, "Hf47": 1.57}}, "top": {"iao_charges": {"H286": -0.03, "H287": 0.03, "Al200": 1.25, "Al180": 1.18, "Hf47": 1.42}, "hirshfeld_spins": {"Zr44": -0.39, "Hf40": -0.21, "Hf47": 0.19, "Zr42": 0.17}}, "end": {"iao_charges": {"H286": -0.23, "H287": -0.24, "Al200": 1.26, "Al180": 1.14, "Hf47": 1.41}, "localised orbitals over the valence edge of orthorhombic Hf₀.₅Zr₀.₅O₂": [{"eV": 1.08, "spin": "both", "filling": 1.0, "largest_shares": {"H287": 0.3, "H286": 0.15, "O130": 0.08, "O227": 0.08}}]}}, "ends_in_r²SCAN": {"start": [{"atom": "H286", "bonds_angstrom": {"H287": 0.755}}, {"atom": "H287", "bonds_angstrom": {"H286": 0.755}}, {"atom": "Al200", "bonds_angstrom": {"O227": 1.806, "O254": 1.836, "O283": 1.872, "O261": 1.894, "O217": 1.923}}, {"atom": "Al180", "bonds_angstrom": {"O211": 1.762, "O137": 1.773, "O265": 1.776, "O237": 1.955, "O149": 2.013}}, {"atom": "Hf47", "bonds_angstrom": {"O120": 1.984, "O130": 2.044, "O137": 2.047, "O274": 2.093, "O110": 2.173, "O261": 2.194}}], "end": [{"atom": "H286", "bonds_angstrom": {"Al180": 1.773, "Hf47": 2.032}, "bond_angles_degrees": [101.2]}, {"atom": "H287", "bonds_angstrom": {"Hf47": 1.955, "Zr42": 1.992}, "bond_angles_degrees": [118.3]}, {"atom": "Al200", "bonds_angstrom": {"O227": 1.83, "O283": 1.849, "O254": 1.885, "O261": 1.902, "O217": 1.97}}, {"atom": "Al180", "bonds_angstrom": {"O211": 1.766, "H286": 1.773, "O137": 1.808, "O265": 1.834, "O237": 1.89, "O149": 2.226}}, {"atom": "Hf47", "bonds_angstrom": {"H287": 1.955, "H286": 2.032, "O137": 2.058, "O130": 2.091, "O274": 2.111, "O120": 2.172, "O261": 2.222, "O110": 2.29}}]}, "near_atoms_in_r²SCAN_angstrom": {"start": {"H287": [0.35, -1.0, 0.77], "H286": [0.1, -0.3, 0.95], "O149": [-1.76, 0.71, -0.12], "Al180": [-1.66, -1.22, 0.45], "Hf47": [0.8, -1.57, -1.68], "O283": [0.84, 1.44, 1.63], "O227": [1.41, 1.83, -0.86], "Al200": [2.22, 0.94, 0.48], "O130": [-0.24, -0.01, -2.5], "O261": [2.33, -0.78, -0.32], "O137": [-1.13, -1.93, -1.09], "O211": [-1.83, -0.55, 2.07], "Zr42": [-0.44, 1.97, -1.87], "Al157": [-0.59, 2.55, 1.23], "Al161": [-2.84, 0.95, 1.55], "O237": [-1.22, -2.95, 1.25], "O274": [1.17, -3.18, -0.4], "Al192": [0.53, -3.38, 1.23], "O265": [-3.36, -1.28, -0.07], "O228": [1.7, -2.37, 2.18], "Al172": [2.99, -1.63, 1.23], "O217": [3.09, 0.03, 1.94], "Al179": [-1.0, -0.9, 3.59], "O110": [2.25, -0.85, -3.13], "O212": [0.75, -0.41, 3.81], "O254": [3.87, 1.38, -0.21], "O120": [1.01, -3.05, -2.98], "Zr43": [-3.0, -2.62, -1.87], "Hf46": [3.05, 3.12, -1.48], "Al155": [-2.68, -3.88, 1.67], "Hf48": [-1.83, 5.05, -1.41], "Al153": [3.03, 3.47, 4.79], "O96": [-3.36, 4.64, -3.27], "O255": [1.82, 2.56, 6.37]}, "top, those over 0.1 Å from the start": {"H287": [0.0, 0.0, 0.0], "H286": [0.27, -0.66, 0.37], "O149": [-1.88, 0.76, -0.27], "Al180": [-1.67, -1.33, 0.43], "O283": [0.91, 1.51, 1.66], "O137": [-1.18, -2.04, -1.12], "O211": [-1.66, -0.47, 1.96], "Zr42": [-0.51, 1.91, -1.84], "Al157": [-0.51, 2.61, 1.27], "Al161": [-2.8, 0.98, 1.45], "Al179": [-0.92, -0.86, 3.52], "Hf48": [-1.72, 5.09, -1.33], "O96": [-3.73, 4.4, -3.6]}, "end, those over 0.1 Å from the start": {"H287": [0.36, 0.25, -0.6], "H286": [0.24, -1.31, 0.52], "O149": [-1.89, 0.74, -0.32], "Al180": [-1.53, -1.33, 0.43], "Hf47": [0.74, -1.48, -1.44], "O283": [0.9, 1.55, 1.64], "O227": [1.51, 2.04, -0.85], "O130": [-0.32, -0.17, -2.67], "O261": [2.49, -0.78, -0.27], "O137": [-1.2, -2.1, -1.17], "O211": [-1.68, -0.45, 1.96], "Zr42": [-0.42, 1.69, -1.72], "Al157": [-0.51, 2.66, 1.28], "Al161": [-2.79, 0.97, 1.44], "O274": [1.25, -3.25, -0.42], "Al192": [0.58, -3.17, 1.23], "O228": [1.83, -2.34, 2.25], "Al172": [3.09, -1.56, 1.31], "O217": [3.1, 0.12, 1.99], "Al179": [-0.9, -0.83, 3.5], "O212": [0.83, -0.34, 3.83], "Zr43": [-3.01, -2.72, -1.89], "Hf48": [-1.68, 5.04, -1.32], "Al153": [3.14, 3.61, 4.65], "O96": [-3.83, 4.33, -3.61], "O255": [1.73, 2.51, 6.54]}}, "other_routes_in_r²SCAN": ["It came to the given one's energies again."], "in_a_second_code_eV": {"about": "r²SCAN single points on the same structures, over the start and uncorrected.", "VASP 6.6.1": {"top": 0.25, "end": -2.64}, "our DFT code": {"top": 0.27, "end": -2.63}}, "run_times": ["r²SCAN relaxation in our DFT code (285 atoms): 179 s on 16 vCPUs (AMD EPYC).", "r²SCAN single point with a search for lower states in our DFT code, 5 runs (284 to 286 atoms): 318 to 5,748 s each on 16 vCPUs (AMD EPYC, Intel Xeon).", "searches for saddles and their ends with a learned potential, and not DFT (286 atoms): 46 s on one shared H100.", "r²SCAN single point in our DFT code, 3 runs (286 atoms): 79 to 213 s each on 16 vCPUs (Intel Xeon).", "r²SCAN relaxation of a reaction's end in our DFT code, 7 runs (284 to 286 atoms): 134 to 1,075 s each on 16 vCPUs (AMD EPYC, AMD EPYC 9755, Intel Xeon).", "search of the reaction's routes with the learned potential PET-MAD (286 atoms): 1,472 s on 16 vCPUs (AMD EPYC).", "r²SCAN elastic band in our DFT code, 2 runs (286 atoms): 2,943 to 8,352 s each on 16 vCPUs (AMD EPYC, Intel Xeon).", "HSE06 single point with a search for lower states in our DFT code, 5 runs (284 to 286 atoms): 53 to 74 s each on one H100.", "HISS single point with a search for lower states in our DFT code, 5 runs (284 to 286 atoms): 71 to 109 s each on one H100.", "RPBE single point with a search for lower states in our DFT code, 5 runs (284 to 286 atoms): 209 to 655 s each on 16 vCPUs (AMD EPYC 9755, Intel Xeon, Intel Xeon 6975P-C).", "r²SCAN+rVV10 single point with a search for lower states in our DFT code, 5 runs (284 to 286 atoms): 176 to 1,374 s each on 16 vCPUs (AMD EPYC, Intel Xeon, Intel Xeon 6975P-C).", "r²SCAN displacements of hydrogen in our DFT code, 3 runs (286 atoms): 688 to 810 s each on 16 vCPUs (Intel Xeon)."]}